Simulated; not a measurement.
{"formula": "La3IrNSe", "space_group": "P2_1/m", "property": "electric field gradients and quadrupole couplings", "method": {"name": "r²SCAN+rVV10", "program": "dft", "known_error": "These runs use's own PAW data, which differ from the ground state's."}, "notes": ["The gradients are for atoms at rest. Vzz is the tensor's principal value of largest size. A coupling is the size of eQVzz/h, for the isotope's tabulated quadrupole moment Q (Stone, IAEA, INDC(NDS)-0833, 2021). A site's number counts its element's sites in the structure's order.", "Spin–orbit coupling is left out, which can move the gradients at and beside Ir. In our tests it moved some heavy elements' by next to nothing, and Bi's in Bi₂Se₃ by over half."], "caution": "Some of these results are doubtful; see the notes after them.", "structure": {"cell": {"a": 8.819, "b": 4.112, "c": 9.366, "beta": 100.17}, "sites": [["La", "2e", 0.0809, 0.25, 0.3558], ["La", "2e", 0.3286, 0.25, 0.9921], ["La", "2e", 0.619, 0.25, 0.3445], ["Ir", "2e", 0.1497, 0.25, 0.6566], ["N", "2e", 0.5873, 0.25, 0.1002], ["Se", "2e", 0.6669, 0.25, 0.7087]], "relaxed_in": "r²SCAN+rVV10", "starting_structure": "a calculated one from the Alexandria database"}, "values": {"sites": {"La1": {"Vzz_1e21_V_per_m2": 13.3, "asymmetry": 0.31, "isotope": "139La", "quadrupole_coupling_size_MHz": 66.2, "highest_NQR_line_MHz": 14.1}, "La2": {"Vzz_1e21_V_per_m2": 13.5, "asymmetry": 0.96, "isotope": "139La", "quadrupole_coupling_size_MHz": 67.4, "highest_NQR_line_MHz": 13.0}, "La3": {"Vzz_1e21_V_per_m2": -15.0, "asymmetry": 0.2, "isotope": "139La", "quadrupole_coupling_size_MHz": 74.5, "highest_NQR_line_MHz": 15.9}, "Ir": {"Vzz_1e21_V_per_m2": -18.3, "asymmetry": 0.19, "Vzz_axis": "at 40° to its shortest bond (to La)", "isotope": "191Ir", "quadrupole_coupling_size_MHz": 362, "highest_NQR_line_MHz": 182}, "N": {"Vzz_1e21_V_per_m2": -1.02, "asymmetry": 0.4, "isotope": "14N", "quadrupole_coupling_size_MHz": 0.502, "highest_NQR_line_MHz": 0.427}, "Se": {"Vzz_1e21_V_per_m2": 3.48, "asymmetry": 0.66}}}, "ground_state": {"method": "r²SCAN+rVV10", "program": "dft", "energy_above_hull_meV_per_atom": 123, "magnetic_order": "none"}, "notes_on_the_results": {"notes": ["By Löwdin's projections in the DFT code, Ir's d orbitals hold 8.23 electrons, and dxy + dx²−y² − (dxz + dyz)/2 − dz² is −0.02, with z along the axis of Vzz. These counts move charge from anions to cations, so they compare only between sites with like neighbours, and to about 0.03 electron. A positive imbalance makes Vzz more positive, but uneven p orbitals, which aren't counted, often outweigh it.", "The gradient at Ir is less sure than the known error says.", "At La1, La2, La3, N and Se, a coarser mesh of k-points may change the gradient by up to a quarter, or by 0.04 × 10²¹ V/m² where it is small.", "Where the asymmetry is near 1, Vzz's sign and axis say little."]}, "run_times": {"this_property": ["r²SCAN+rVV10 single point with electric field gradients (12 atoms, 560 k-points): 2.6 min on 4 vCPUs (Intel Xeon).", "r²SCAN+rVV10 single point with electric field gradients on a coarser k-mesh as a check (12 atoms, 252 k-points): 51 s on 4 vCPUs (Intel Xeon).", "r²SCAN+rVV10 single point (12 atoms, 252 k-points): 20 s on 16 vCPUs (AMD EPYC).", "Together these used 19 vCPU-minutes."]}}